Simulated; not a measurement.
{"formula": "Ti2V3C4", "space_group": "C2/m", "property": "surface energy and work function", "of": {"face": "(0 0 1)", "termination": "Ti, with C at 0.59 Å beneath it as cut"}, "method": {"name": "r²SCAN on a slab", "program": "dft", "known_error": "In our r²SCAN tests, work functions were 0.2 eV too low on average and up to 0.7 (37 faces of 16 crystals), and five elements' mean surface energies within 21% of measurement; compounds' are untested."}, "notes": ["The surface stress is rough: in our test on one face of a metal, it went from 0.8 to 1.9 N/m with the mesh and the thickness.", "The slab is bare and stoichiometric. A learned potential (PET-OMat) chose its cut and starting positions, from which r²SCAN relaxed it. A reconstruction may have been missed, and no other thickness was tried."], "structure": {"cell": {"a": 9.797, "b": 2.959, "c": 7.273, "beta": 118.83}, "sites": [["Ti", "4i", 0.3968, 0, 0.6092], ["V", "2a", 0, 0, 0], ["V", "4i", 0.2117, 0, 0.8185], ["C", "4i", 0.2018, 0, 0.2977], ["C", "4i", 0.3971, 0, 0.0988]], "relaxed_in": "r²SCAN", "starting_structure": "a calculated one from the Alexandria database", "slab": {"atoms": 18, "thickness_A": 12.7, "surface_cell": {"a": 2.96, "b": 5.12, "gamma": 106.8}}}, "values": {"surface_energy_J_per_m2": 2.38, "work_function_eV": 3.07, "tensile_surface_stress_averaged_over_directions_N_per_m": 1.9, "outer_atoms_move_out_from_slab_middle_A": {"Ti": -0.1}}, "ground_state": {"method": "r²SCAN", "program": "dft", "energy_above_hull_meV_per_atom": 43, "magnetic_order": "none"}, "notes_on_the_results": {"notes": ["The cut breaks 27.6 Ti–V (3.13 Å), 20.7 Ti–Ti (2.93 to 3.12 Å) and 13.8 Ti–C (2.15 Å) bonds per nm², for the two new faces together."]}, "run_times": {"this_property": ["The learned potential PET-OMat, first guess at the structure, which DFT may not use (9 atoms): 8 s on 4 vCPUs (AMD EPYC).", "The learned potential PET-OMat, screening and relaxations of candidate slabs, 3 runs (at most 112 atoms): from 29 s (1 face) to 2.4 min (18 faces) on 16 vCPUs, summing to 3.8 min.", "r²SCAN relaxation in a fixed cell (45 atoms, 36 k-points, cell with vacuum, 5 steps): 43 s on 16 vCPUs (AMD EPYC).", "r²SCAN relaxation in a fixed cell (18 atoms, 104 k-points, cell with vacuum, 6 steps): 66 s on 4 vCPUs (Intel Xeon Platinum 8488C).", "r²SCAN single point, 3 runs: from 17 s (18 atoms, 209 k-points, cell with vacuum) to 49 s (45 atoms, 81 k-points, cell with vacuum) on 16 vCPUs (AMD EPYC), summing to 91 s.", "r²SCAN single point (9 atoms, 2,356 k-points): 4 s on one H100 GPU.", "r²SCAN single point (9 atoms, 2,299 k-points): 55 s on 4 vCPUs (AMD EPYC).", "r²SCAN relaxation in a fixed cell (45 atoms, 39 k-points, cell with vacuum, 5 steps): 25 s on 16 vCPUs (AMD EPYC).", "r²SCAN single point (45 atoms, 76 k-points, cell with vacuum): 73 s on 16 vCPUs (Intel Xeon).", "Together these used 2.2 vCPU-hours and 4 s of an H100.", "These runs were for 3 cuts of its faces together."]}}